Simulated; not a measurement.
{"formula": "MgCdTe2", "space_group": "R3m", "property": "Seebeck coefficient against doping and temperature", "of": {"carriers": "electrons"}, "method": {"name": "Boltzmann equation at a constant relaxation time, on HSE06's bands with spin–orbit coupling, as our own script fitted them to its levels and r²SCAN's", "program": "The DFT code and BoltzTraP2 26.3.1"}, "notes": ["BoltzTraP2 interpolated the bands from 129 k-points that symmetry leaves distinct, and misses further points near the edges by about 1 meV.", "Each mass is that of one parabolic band with as many electrons and the same conductivity or Seebeck coefficient.", "The values without an axis are for grains of all orientations side by side.", "While one sign of carrier conducts, the coefficient depends on how the relaxation time changes with energy, and not on its length. The second set of values has scattering in proportion to the density of states, which in doped crystals missed measurements by more, nearly always falling short, and sometimes had the wrong sign.", "The highest power factor is sought among the dopings of 10¹⁷ to 10²¹ per cm³ that give the coefficient the carriers' own sign, and leave the Fermi level within 0.5 eV of the gap.", "Doping only moves the Fermi level in the static crystal's bands, which is crude at 10²¹ per cm³. Phonon drag and polarons are left out, and whether the crystal can be so doped or so heated isn't calculated.", "The remaining notes are on the crystal's structure and ground state.", "The gap in r²SCAN+rVV10 is typically 20 to 30% too narrow, by our tests.", "With spin–orbit coupling a gap in r²SCAN+rVV10 is usually too narrow, so it needn't be nearer the real one than the gap without."], "caution": "Some of these results are doubtful; see the notes after them.", "structure": {"cell": {"a": 4.585, "c": 22.399}, "sites": [["Mg", "3a", 0, 0, 0], ["Cd", "3a", 0, 0, 0.4986], ["Te", "3a", 0, 0, 0.3725], ["Te", "3a", 0, 0, 0.8755]], "relaxed_in": "r²SCAN+rVV10", "starting_structure": "a calculated one from the Alexandria database"}, "values": {"net_doping_per_cm3": [1e+18, 1e+19, 1e+20, 1e+21], "seebeck_coefficient_microvolt_per_K": {"300 K": [-246, -89, -24, null], "600 K": [-336, -156, -48, null], "900 K": [-392, -204, -74, null]}, "seebeck_coefficient_with_scattering_by_density_of_states_microvolt_per_K": {"300 K": [-198, -55, -5, null], "600 K": [-281, -107, -12, null], "900 K": [-332, -147, -20, null]}, "seebeck_coefficient_by_axis_microvolt_per_K": {"a": {"300 K": [-247, -89, -24, null], "600 K": [-337, -156, -49, null], "900 K": [-393, -206, -75, null]}, "c": {"300 K": [-245, -88, -22, null], "600 K": [-334, -154, -45, null], "900 K": [-390, -202, -70, null]}}, "conductivity_over_relaxation_time_1e18_per_ohm_m_s": {"300 K": [0.19, 1.8, 13, null], "600 K": [0.18, 1.7, 12, null], "900 K": [0.16, 1.6, 12, null]}, "conductivity_over_relaxation_time_by_axis_1e18_per_ohm_m_s": {"a": {"300 K": [0.2, 1.9, 14, null], "600 K": [0.19, 1.8, 14, null], "900 K": [0.18, 1.7, 13, null]}, "c": {"300 K": [0.16, 1.5, 10, null], "600 K": [0.15, 1.4, 10, null], "900 K": [0.14, 1.3, 9.6, null]}}, "fermi_level_above_the_conduction_band_bottom_eV": {"300 K": [0.0, 0.11, 0.44, null], "600 K": [-0.07, 0.09, 0.43, null], "900 K": [-0.16, 0.05, 0.41, null]}, "conductivity_mass_in_electron_masses": {"300 K": [0.15, 0.16, 0.22, null], "600 K": [0.16, 0.17, 0.23, null], "900 K": [0.17, 0.18, 0.24, null]}, "seebeck_mass_in_electron_masses": {"300 K": [0.14, 0.15, 0.17, null], "600 K": [0.15, 0.15, 0.17, null], "900 K": [0.15, 0.15, 0.18, null]}, "highest_power_factor_over_relaxation_time_1e10_W_per_m_K2_s": {"300 K": 1.5, "600 K": 4.1, "900 K": 7.4}, "doping_at_that_power_factor_per_cm3": {"300 K": 4e+18, "600 K": 1e+19, "900 K": 3e+19}, "seebeck_coefficient_at_that_power_factor_microvolt_per_K": {"300 K": -136, "600 K": -136, "900 K": -136}, "gap_of_these_bands_eV": 1.94}, "ground_state": {"method": "r²SCAN+rVV10", "program": "dft", "energy_above_hull_meV_per_atom": 2, "magnetic_order": "none"}, "notes_on_the_results": {"notes": ["The bands are r²SCAN's, corrected by a fit to HSE06's own levels at 56 k-points. Near the edges the fit misses a point that is left out of it by about 1 meV, on average.", "The bands have a gap of 1.94 eV, against a gap of 1.64 eV in r²SCAN with spin–orbit coupling.", "Within 0.3 eV of their bottom, the conduction bands have minima at Γ (one valley).", "A null Seebeck coefficient at one doping is where the Fermi level would lie over 0.5 eV beyond the gap, which wasn't calculated."], "on_the_method": {"known_error": "In our only tests with gaps over 1 eV in r²SCAN, on three oxides and TiCoSb, whose gaps reach 2.2 eV, it fell short of all 14 measured coefficients, typically by a third."}}, "run_times": {"this_property": ["r²SCAN single point, 2 runs (4 atoms): 4 s (64 k-points) and 8 s (256 k-points) on 4 vCPUs (AMD EPYC).", "r²SCAN single point with band energies, 2 runs (4 atoms, 64 k-points): 5 s (bands at 3 k-points) and 11 s (bands at 68 k-points) on 4 vCPUs (AMD EPYC).", "r²SCAN+SOC single point with band energies, 5 runs (4 atoms, 64 k-points): from 9 s (bands at 16 k-points) to 21 s (bands at 40 k-points) on 4 vCPUs (AMD EPYC), summing to 76 s.", "Gaussian-process model of a hybrid's correction to the bands, 3 runs: 1 s each on 4 vCPUs, summing to 3 s.", "HSE06+SOC single point with band energies, 2 runs (4 atoms, 32 k-points, light settings): 74 s (bands at 20 k-points) and 76 s (bands at 28 k-points) on 16 vCPUs (AMD EPYC).", "BoltzTraP2, band interpolation and Boltzmann transport (4 atoms, 12 bands, 129 irreducible k-points): 8 s on 4 vCPUs (AMD EPYC).", "BoltzTraP2, band interpolation and search for valleys (4 atoms, 12 bands, 129 irreducible k-points): 7 s on 4 vCPUs (AMD EPYC).", "Together these used 48 vCPU-minutes."]}}